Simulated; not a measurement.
{"formula": "Zn11InGa", "space_group": "C2/m", "property": "optical response and colour of a metal", "method": {"name": "r²SCAN", "program": "dft", "known_error": "In our tests on 21 metals, its reflectance near 633 nm missed the measured one by 4 percentage points in the median, but by 19 to 28 in copper, TiN and AuAl₂, and in an earlier test by 38 in VN."}, "notes": ["The spectrum is that of independent particles, without local fields or spin–orbit coupling. The free electrons' damping isn't calculated, but taken as 0.1 eV. The transitions between bands are smeared by 0.1 eV, and their lifetimes, which would smooth peaks and dips, are left out.", "A reflectance is a flat surface's at normal incidence, and the colour is that of its mirror reflection in daylight. They and ε are means over polarisations. The film is free-standing and has that mean ε, and the sunlight is AM1.5G. The sphere is far smaller than the wavelength, and a value for a range is a mean over photon energy.", "The lowest plasmon is taken as the first energy at which ε₁ rises through zero with an ε₂ under 2, or under 5 if that zero is sharp. The strongest peak of energy loss can lie far higher. Over 8 eV ε₁ often grazes zero, so the plasmon can be many eV wide, and another zero could have counted. Its energy hasn't been tested against measurement."], "values": {"unscreened_plasma_energy_of_free_electrons_eV": 7.41, "least_unscreened_plasma_energy_over_polarisations_eV": 6.44, "polarisation_of_plasmon_and_onset": "in the direction in which the crystal conducts best", "lowest_plasmon_eV": 11.75, "interband_onset_eV": null, "reflectance_percent": {"450 nm": 86, "550 nm": 85, "633 nm": 85, "650 nm": 84}, "permittivity_at_633_nm": {"ε1": -40, "ε2": 28}, "interband_ε2": {"0.5 eV": 170, "0.75 eV": 119, "1 eV": 84, "1.25 eV": 63, "1.5 eV": 45, "2 eV": 25, "3 eV": 7.6, "5 eV": 1.6}, "plasmonic_quality_−ε1/ε2_at_633_nm": 1.4, "colour_CIELAB": {"L*": 94, "a*": 0, "b*": 0, "C*": 1}, "sunlight_absorbed_by_an_opaque_piece_percent": 14, "daylight_through_a_10_nm_film_percent": 11, "width_of_hyperbolic_range_eV": 0.0, "absorption_of_a_small_sphere_in_water_um2_per_um3": {"400 to 700 nm": 4.6, "700 to 1350 nm": 1.3}, "mean_interband_ε2_from_800_to_2500_nm": 90}, "structure": {"cell": {"a": 5.882, "b": 11.605, "c": 6.994, "beta": 117.83}, "sites": [["Zn", "2a", 0, 0, 0], ["Zn", "4f", 0.25, 0.25, 0.5], ["Zn", "8j", 0.1171, 0.3871, 0.7242], ["Zn", "8j", 0.1401, 0.174, 0.8474], ["In", "2c", 0, 0, 0.5], ["Ga", "2b", 0, 0.5, 0]], "relaxed_in": "r²SCAN", "starting_structure": "a calculated one from the Alexandria database"}, "ground_state": {"method": "r²SCAN", "program": "dft", "energy_above_hull_meV_per_atom": 91, "magnetic_order": "none"}, "notes_on_the_results": {"notes": ["The free electrons' plasma energy is 7.41 eV (8.3 at 18° from a, 7.4 at 46° from c and 6.4 along b). The plasmon is given for light polarised in the direction in which the crystal conducts best. With the transitions between bands, the lowest plasmon lies at 11.75 eV, where that polarisation's ε₁ rises through zero and ε₂, with the free electrons' part, is 0.58.", "For light polarised in the direction in which the crystal conducts best, the ε₂ of the transitions between bands is already over 1 at 0.3 eV, the lowest energy that is looked at, so no onset is given. A clear window, in which it stays under 1 just above the plasmon, is looked for only where the plasmon lies under 5 eV.", "At 633 nm, depending on the polarisation, the reflectance runs from 82 to 89%, a contrast of 7 points.", "The absorption of a small sphere of it in water has no strong, clear peak between 0.5 and 5 eV, but rises to 70 μm² per μm³ by 5 eV. The sphere's plasmon needs ε₁ near −3.5 and a small ε₂."]}, "run_times": {"this_property": ["r²SCAN single point with independent-particle optics (13 atoms, 336 k-points, 146 bands, k·p interpolation between the k-points): 74 s on 16 vCPUs (AMD EPYC)."]}}